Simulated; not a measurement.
{"fragment": "cyclo[CH(SiCl3)CHCHCHCH]", "formula": "SiC5H5Cl3", "face": "CoSi(100)", "about": "Part of a network of reactions for the thermal atomic layer deposition of CoSi on itself. The slab was cut from the crystal at rev-vdW-DF2's lattice (a = 4.419 Å), and is 7.5 Å thick, with its lowest 50% of atoms held and Co and Si outermost. In rev-vdW-DF2 it had the lowest surface energy, by only 1 to 3%, of 29 endings of 6 low-index faces that aren't polar, each in its smallest cell, at chemical potentials midway between those of the film's equilibria with its two neighbouring solids. In rev-vdW-DF2's tests of this slab with Cl, CO and an adatom, a finer k-mesh than the energies' moved an energy of adsorption by up to 0.008 eV (0.5%), a wider cell (where the site was the same) by 0.005 eV (0.3%), and more held layers by 0.01 eV (0.7%), where the percentages are of those energies' mean size. The clean slab has no moment in rev-vdW-DF2, but r²SCAN+rVV10 has a magnetic state that is 20 meV an atom lower, which isn't used.", "method": "Plane-wave PAW DFT. rev-vdW-DF2 made the structures and vibrations, from starts that learned potentials proposed, and r²SCAN+rVV10, optB88-vdW and RPBE are single points on those structures. optB88-vdW is close kin to rev-vdW-DF2, so their agreement shows little, and RPBE has no dispersion, so it binds large fragments too weakly. A star marks what is adsorbed. Each fragment is alone in its cell on a clean face, where a film that grows is crowded and rough. Energies are electronic, with no zero-point energy unless they say so. The slab is Co48Si48, with its lowest 48 atoms held, in a cell of 1.17 nm² by 27.5 Å, with a dipole correction. Its k-mesh is 2×2 shifted for structures and 3×3 for energies, which are extrapolated from a Gaussian smearing of 0.2 eV. Each energy had a search for lower electronic states. rev-vdW-DF2's also tested for a magnet, and the other methods have spin only where it found one. Free molecules and solids were relaxed in rev-vdW-DF2 too, in cells and meshes of their own, and each method has one cutoff for them and the slab. Atoms count as bonded within 1.22 times the sum of their covalent radii plus 0.1 Å, and hollows of different stacking aren't told apart. Wavenumbers are with the slab held still, so by the reduced mass the stretch of a bond to one of its atoms is too low, by up to about half where that atom is much the lighter.", "search": "The learned potential PET-MAD relaxed 112 starts, which were made by bringing the free molecule down onto the face, so a form that lies behind a barrier isn't among them. It then tried 96 changes to the lowest. Another learned potential relaxed 144 more starts. DFT relaxed 5 of the proposed structures.", "known_errors": ["Against 9 binding energies of H, O and small molecules on Ru, Rh and Ir, derived from measurements, the mean absolute error was 0.33 eV (29% of the mean size) in rev-vdW-DF2, 0.49 (43%) in r²SCAN+rVV10, 0.33 (29%) in optB88-vdW and 0.29 (25%) in RPBE. In rev-vdW-DF2, all of them were too strong. RPBE's error is mostly that of NH₃ and two alkanes, which it binds too weakly or not at all. In rev-vdW-DF2, 7 differences between them of over 0.2 eV (0.61 on average) were 25% off, and 100% had the right sign. So rev-vdW-DF2 missed our pass mark (0.2 eV and 25%, with differences under 50% off and 85% right in sign). Trends between faces are barely tested. No measured case had a halogen, a precursor or a large ligand, or was on Mo or a compound.", "A random 75 early fragments were searched again, about three times as hard and from another seed. In rev-vdW-DF2 that found a state over 0.1 eV lower (3% of a mean formation energy) in 6 of them, by at most 0.8 eV. The larger ones among them had had about 50 to 65 starts on PET-MAD, where later ones have 112."], "adsorption_energy_eV": {"reaction": "cyclo[CH(SiCl3)CHCHCHCH](g) → cyclo[CH(SiCl3)CHCHCHCH]*", "rev-vdW-DF2": -1.58, "r²SCAN+rVV10": -1.77, "optB88-vdW": -1.59, "RPBE": -0.02, "range": "1.75 eV, 141% of their mean size (0.19 eV without RPBE)", "signs": "too near zero to tell"}, "formation_energy_eV": {"reaction": "3 HCl(g) + SiH4(g) + 5 CH4(g) → cyclo[CH(SiCl3)CHCHCHCH]* + 11 H2(g)", "rev-vdW-DF2": 1.86, "r²SCAN+rVV10": 2.31, "optB88-vdW": 1.73, "RPBE": 4.49, "range": "2.76 eV, 106% of their mean size (0.58 eV without RPBE)", "signs": "agree"}, "desorption": {"about": "Whole, by detailed balance with an ideal gas, assuming that every collision sticks with no barrier, on 15 sites a nm². It may react sooner. The adsorbate's atoms vibrate harmonically on a rigid slab, with imaginary modes and those under 50 cm⁻¹ raised to that, which understates the entropy of what is loosely bound.", "°C": [200, 300, 400], "rev-vdW-DF2_zero_point_change_on_adsorbing_eV": 0.01, "free_energy_of_adsorption_at_10_Pa_eV": {"rev-vdW-DF2": [-0.13, 0.17, 0.46], "r²SCAN+rVV10": [-0.32, -0.02, 0.27], "optB88-vdW": [-0.14, 0.16, 0.45]}, "log10_rate_constant_per_s": {"rev-vdW-DF2": [2.4, 5.2, 7.1], "r²SCAN+rVV10": [0.4, 3.5, 5.7], "optB88-vdW": [2.3, 5.1, 7.1], "range": [2.0, 1.7, 1.4]}, "unbound_at_this_structure_or_too_weakly_bound_for_a_rate_in": ["RPBE"]}, "in_rev-vdW-DF2": {"bonded": "Cl to 1 Co; C to 1 Co; C to 1 Co and 1 Si", "bonds_to_the_slab_Å": {"Cl3–Co(s)": [2.48], "C11–Co(s)": [2.06], "C13–Co(s)": [2.12], "C13–Si(s)": [2.41]}, "own_bonds_Å": {"Cl1–Si2": 2.04, "Si2–Cl3": 2.11, "Si2–Cl4": 2.04, "Si2–C5": 1.85, "C5–C7": 1.5, "C7–C9": 1.35, "C9–C11": 1.46, "C5–C13": 1.53, "C11–C13": 1.45}, "bader_charge_e": -0.3, "bader_charges_e": {"Cl1": -0.73, "Si2": 2.77, "Cl3": -0.72, "Cl4": -0.73, "C5": -0.71, "C7": -0.05, "C9": -0.02, "C11": -0.12, "C13": -0.23}, "work_function_eV": {"clean": 4.79, "with_it": 4.38}, "d_band_centre_of_the_bonded_atoms_when_clean_eV": -1.05, "largest_move_of_a_slab_atom_Å": 0.22, "wavenumbers_cm-1": "17 36 45 65 84 94 101 144 159 176 203 252 274 311 371 486 528 567 589 676 731 766 804 864 904 929 963 987 1030 1057 1087 1116 1156 1234 1294 1333 1537 2727 2977 3053 3099 3118", "poses_and_their_eV_above_it_on_the_structures_mesh": [["Cl to 1 Co; C to 1 Co; C to 1 Co and 1 Si", 0.0], ["Cl to 1 Co; C to 1 Co (×2)", 0.03], ["C to 1 Co (×2)", 0.04], ["Cl to 1 Co; C to 1 Co (×3); C to 1 Si", 0.04], ["Cl to 1 Co; C to 1 Co (×2)", 0.06]], "structure_Å": "Cl1 0.00 0.00 4.34; Si2 -1.74 -0.83 3.65; Cl3 -1.22 -2.51 2.50; Cl4 -2.87 -1.49 5.22; C5 -2.60 0.33 2.48; H6 -1.84 0.34 1.66; C7 -2.86 1.74 2.93; H8 -2.07 2.41 3.27; C9 -4.16 2.06 2.72; H10 -4.61 3.04 2.90; C11 -4.90 0.93 2.15; H12 -5.94 0.75 2.41; C13 -3.96 -0.16 1.97; H14 -4.31 -1.17 2.25; Co(s) -1.38 -2.35 0.03; Co(s) -4.51 0.73 0.14; Si(s) -3.50 -1.35 -0.07"}, "run_times": ["a search for a fragment's poses with the learned potential PET-MAD (110 atoms): 1,324 s on 16 vCPUs (AMD EPYC).", "relaxations with a learned potential, and not DFT (110 atoms): 21 s on one shared H100.", "rev-vdW-DF2 relaxation of a slab, 6 runs (96 to 110 atoms): 26 to 486 s each on 16 vCPUs (AMD EPYC).", "rev-vdW-DF2 single point on a slab, with a search for lower electronic states, 4 runs (96 to 110 atoms): 41 to 902 s each on 16 vCPUs (AMD EPYC).", "r²SCAN+rVV10 single point on a slab, with a search for lower electronic states, 2 runs (96 to 110 atoms): 247 to 311 s each on 16 vCPUs (AMD EPYC).", "optB88-vdW single point on a slab, with a search for lower electronic states, 2 runs (96 to 110 atoms): 72 to 98 s each on 16 vCPUs (AMD EPYC).", "RPBE single point on a slab, with a search for lower electronic states, 2 runs (96 to 110 atoms): 64 to 73 s each on 16 vCPUs (AMD EPYC).", "rev-vdW-DF2 force constants of an adsorbate by finite differences in the DFT code, 3 runs (110 atoms): 641 to 1,057 s each on 16 vCPUs (AMD EPYC)."]}